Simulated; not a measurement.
{"material": "amorphous Ni₆₂N₂₃Mo₁₅", "nominal_atomic_percent": {"Mo": 15.0, "N": 23.0, "Ni": 62.0}, "how_its_cells_were_made": "The learned potential PET-MAD-S 1.6 cooled 6 melts of about 100 atoms (starting temperature 2500 to 2800 K) at 55 to 61 K/ps, with its pressure corrected to DFT's, to 45% of their starting temperature, and then to 300 K in a few ps. VASP, in r²SCAN at one k-point, without spin, then relaxed each glass's atoms and volume at 0 K. Springs keep nitrogen atoms from pairing while a cell is hot, so a real melt might lose that nitrogen as gas. So fast a quench leaves more disorder than a real glass has, and the composition may really crystallise or unmix.", "cells": 6, "density": {"method": "The volume that VASP's r²SCAN gave after the learned potential's quench.", "known_error": "Against 31 measured amorphous metals it was 3% high on average, and its root-mean-square error in a change was 9%.", "g_per_cm3": 8.31}, "resistivity": {"method": "Calculated by the Kubo–Greenwood formula, in r²SCAN without spin, by our plane-wave PAW DFT code, at 500 eV on a shifted 3×3×3 mesh. The formula's delta function is broadened to a half-width of 0.1 eV at 1/e of its height. The cells' conductivities are averaged over the axes and then over the cells. The structure is VASP's relaxed one, with no thermal motion, so the temperature enters only by the Fermi function. Spin–orbit coupling, localisation beyond the cell, and a real sample's impurities, voids and surfaces are left out.", "known_error": "It narrowly missed our bar on 93 measured amorphous metals with under 40% of Mn, Fe and Co. It was about 10% low on average, and the root-mean-square error of the logarithm was 26% (32% among films), against 53% for one constant. By a split made afterwards, the 71 that are based on transition metals give 21% against 28%, with 83% of clearly different pairs in the right order, where our bar is 85%. All ten that measure over 300 µΩ cm came out at 0.4 to 0.7 of that. Only one of the 93 held nitrogen, and none was a boride or phosphide of an early transition metal.", "numerical_tests": "In tests on other cells, a 4×4×4 mesh moved seven resistivities by −2 to +7%. In PBEsol, 200 atoms moved three glasses' by about 1%, and raised a better conductor's by 19%. Our own sum on VASP's matrix elements agreed within 3% in three cells, in r²SCAN and PBEsol.", "cautions": ["Some of these results are doubtful; see the notes after them."], "at_300_k_microohm_cm": 157.0, "its_standard_error_over_the_cells": 2.0, "by_cell_microohm_cm": {"1": 160.0, "2": 153.0, "3": 163.0, "4": 153.0, "5": 159.0, "6": 157.0}, "at_other_broadenings_microohm_cm": {"0.05 eV": 162.0, "0.2 eV": 153.0, "0.4 eV": 149.0}, "notes_on_the_results": {"cautions": ["In cells 3 and 6, the program found no broadening at which the conductivity is level at 300 K.", "Among the checked alloys that were calculated at 100 to 200 µΩ cm, one constant did as well as this method (22%), so a small difference from another such alloy may not be real."]}}, "thermal_conductivity": {"method": "The electrons' part is from the same Kubo–Greenwood sums, in r²SCAN without spin, by our plane-wave PAW DFT code. The vibrations' part is by the harmonic theory of Allen and Feldman, in r²SCAN without spin, by our plane-wave PAW DFT code. That relaxed the atoms of cells 1 and 2 again, and found the force constants by perturbation theory, at 500 eV and Γ with the levels smeared by 0.2 eV. They were interpolated to 4×4×4 wavevectors, and the theory's delta function was given a standard deviation of 0.69 to 0.71 meV. The structure is frozen at every temperature. Anharmonicity and the long free paths of sound waves are left out.", "known_error": "It failed our check on 17 totals from laboratories, with a root-mean-square error of the logarithm of 44%, against 42% for a guess from one resistivity for all. Without one paper's three Fe–Sn films, whose values are indirect, those are 27 and 39%. By a split made afterwards, the seven non-magnetic ones, all bulk glasses of Zr or Pd, give 9 and 15%, but are too few to judge by. The electrons' part has the resistivity's error. In five non-magnetic glasses the vibrations' part was 0.4 to 0.8 of what the measured total leaves after the Wiedemann–Franz law. Only room temperature was compared.", "total_at_300_k_w_per_m_k": 5.42, "electrons_part_at_300_k_w_per_m_k": 4.68, "their_lorenz_number_v2_per_k2": 2.46e-08, "vibrations_part_at_300_k_w_per_m_k": 0.74, "total_by_temperature_w_per_m_k": {"100 K": 2.08, "150 K": 2.98, "200 K": 3.81, "250 K": 4.62, "300 K": 5.42, "400 K": 7.03, "500 K": 8.67, "600 K": 10.3}}, "thermopower": {"method": "The same Kubo–Greenwood sums, in r²SCAN without spin, by our plane-wave PAW DFT code.", "known_error": "It isn't converged in the mesh or the broadening, and halving or doubling that flipped its sign in about a third of 270 alloys. In three papers' nine glasses, eight of them based on Ca or Ga, its sign was right, and its root-mean-square error was 4 µV/K, against 6 for guessing zero. It didn't follow their changes with composition.", "at_300_k_microvolt_per_k": 4.2, "its_standard_error_over_the_cells": 1.0, "at_other_broadenings_microvolt_per_k": {"0.05 eV": 5.2, "0.2 eV": 3.9}}, "density_of_states": {"method": "Our sums over the same levels, in r²SCAN without spin, by our plane-wave PAW DFT code, each broadened by exp(−x²/s²) with s = 0.15 eV, and counting both spins.", "known_error": "It wasn't checked against measurements. A measured Sommerfeld coefficient is larger than the bare one, by the electrons' coupling to vibrations and spins.", "at_the_fermi_level_per_ev_and_atom": 0.87, "bare_sommerfeld_coefficient_mj_per_k2_and_mole_of_atoms": 2.0, "by_depth_below_the_fermi_level_per_ev_and_atom": {"0.5 eV": 1.58, "1 eV": 1.78, "1.5 eV": 1.73, "2 eV": 1.55, "2.5 eV": 1.53, "3 eV": 1.52, "3.5 eV": 1.19, "4 eV": 0.73, "4.5 eV": 0.4, "5 eV": 0.31, "5.5 eV": 0.36, "6 eV": 0.45, "6.5 eV": 0.52, "7 eV": 0.54, "7.5 eV": 0.48, "8 eV": 0.35}}, "thermodynamics": {"method": "Our harmonic sums over the modes of cells 1 and 2, in r²SCAN without spin, by our plane-wave PAW DFT code, at constant volume and with no part for electrons or spins.", "known_error": "They weren't checked against measurements. They leave out anharmonicity, expansion, the glass transition and the configurational entropy.", "heat_capacity_j_per_g_k": {"100 K": 0.216, "150 K": 0.293, "200 K": 0.341, "250 K": 0.373, "300 K": 0.394, "400 K": 0.42, "500 K": 0.433, "600 K": 0.442}, "vibrational_entropy_at_300_k_j_per_k_and_mole_of_atoms": 26.6, "zero_point_energy_mev_per_atom": 48.8}, "run_times": ["r²SCAN ground state and Kubo–Greenwood sums in our DFT code, 6 runs (98 to 102 atoms): 165 to 189 s each on 16 vCPUs (AMD EPYC).", "r²SCAN relaxation, perturbation theory and Allen–Feldman sums in our DFT code, 2 runs (98 to 102 atoms): 572 to 640 s each on 16 vCPUs (AMD EPYC)."]}